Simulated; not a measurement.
{"formula": "LaMgAu2Ga", "space_group": "I-4m2", "property": "Bader charges", "method": {"name": "r²SCAN, with Bader's analysis of the density", "program": "our DFT code", "known_error": "In our tests on over 100 crystals, our DFT code's and VASP's mean charges of an element differed by 0.01 e in the median, and by about 0.3 e at most, in perchlorates, where our DFT code's match a calculation with all the electrons."}, "notes": ["A Bader charge is not an oxidation state: in a salt it's usually smaller, and in an alloy it also counts how the atoms share the space.", "Our own script averages the atoms' charges, and gives any maximum of the density on a bond between two like atoms of a non-metal or metalloid to those atoms.", "Electrons between the atoms, as in an electride, count as an atom's unless the density has a maximum there.", "The values leave out spin–orbit coupling."], "values": {"mean_charges_e": {"La": 1.66, "Mg": 1.55, "Au": -1.61, "Ga": 0.02}, "mean_basin_volumes_Å3": {"La": 22.8, "Mg": 6.4, "Au": 30.4, "Ga": 19.6}}, "structure": {"cell": {"a": 4.226, "c": 12.279}, "sites": [["La", "2a", 0, 0, 0], ["Mg", "2c", 0, 0.5, 0.25], ["Au", "4e", 0, 0, 0.3861], ["Ga", "2d", 0, 0.5, 0.75]], "relaxed_in": "r²SCAN", "starting_structure": "a calculated one from the Alexandria database"}, "ground_state": {"method": "r²SCAN", "program": "our DFT code", "energy_above_hull_meV_per_atom": 63, "magnetic_order": "none"}, "run_times": {"this_property": ["Our DFT code, r²SCAN single point with Bader charges (5 atoms, 800 k-points): 45 s on 4 vCPUs (Intel Xeon)."]}}